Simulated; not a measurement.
{"formula": "LaAuAl2", "space_group": "Cmcm", "property": "relaxed structure and formation energy", "method": {"name": "r²SCAN", "program": "our DFT code", "known_error": "On alloys and other crystals with few anions or none in our tests, it missed measured formation enthalpies by 0.05 eV per atom and volumes by 1.5% on average. Its competing phases and elements may have used any of our builds. Put on one zero, their energies agreed within 0.13 meV per atom in nine of ten, but about one magnetic run in fifty ended in another state."}, "notes": ["DFT took every step of the relaxation. No distortion of lower symmetry was looked for, except any that an order of spins or orbitals brings, so the crystal may be unstable against one.", "The values with spin–orbit coupling rest on a further run, with no atom moved. All the others leave it out. In our tests on six compounds, our DFT code and VASP differed by 0.01 eV per atom on average in the coupling's effect on the formation energy.", "The hull is built from a list of measured and predicted phases of these elements, in the same method. Most of those were relaxed by a learned potential and then loosely by DFT, which in a few left the potential's cell as it was.", "In our tests the cohesive energies of 22 transition metals missed by 0.4 eV per atom on average, and a compound carries its elements' errors in proportion.", "The states at the Fermi level are averaged over about 0.1 eV.", "The formation energy is relative to double hcp La, fcc Au and fcc Al.", "Our list of phases has no other structure of this formula, so none was compared."], "caution": "Some of these results are doubtful; see the notes after them.", "structure": {"cell": {"a": 4.615, "b": 10.687, "c": 6.879}, "sites": [["La", "4c", 0, 0.0821, 0.25], ["Au", "4c", 0, 0.7916, 0.25], ["Al", "8f", 0, 0.3694, 0.0552]], "relaxed_in": "r²SCAN", "before_relaxation": {"source": "a calculated one from the Alexandria database", "space_group": "Cmcm", "cell": {"a": 4.666, "b": 10.653, "c": 6.88}, "sites": [["La", "4c", 0, 0.0854, 0.25], ["Au", "4c", 0, 0.7932, 0.25], ["Al", "8f", 0, 0.3732, 0.0545]]}}, "values": {"formation_energy_eV_per_atom": -0.67, "energy_above_hull_meV_per_atom": 87, "cohesive_energy_eV_per_atom": 4.3, "band_gap_eV": 0.0, "states_at_fermi_level_per_eV_per_atom": 0.22, "unenhanced_sommerfeld_coefficient_mJ_per_K2_per_mol_of_atoms": 0.52, "density_g_per_cm3": 7.63, "volume_Å3_per_atom": 21.21, "magnetic_order": "none", "formation_energy_with_spin_orbit_eV_per_atom": -0.695, "band_gap_with_spin_orbit_eV": 0.0, "states_at_fermi_level_with_spin_orbit_per_eV_per_atom": 0.22, "dimensions_of_bonding": 3, "is_polar": false, "nearest_neighbours_Å": {"Al–Al": 2.68, "Au–Al": 2.71, "La–Au": 3.1}, "neighbours": {"La": "3 Au (1 at 3.10 and 2 at 3.22 Å), 10 Al (4 at 3.16, 2 at 3.35 and 4 at 3.51 Å) and 2 La at 3.86 Å [2 more Au at 3.69 Å]", "Au": "6 Al (2 at 2.71 and 4 at 2.80 Å) and 3 La (1 at 3.10 and 2 at 3.22 Å)", "Al": "2 Al at 2.68 and 2.89 Å, 3 Au (1 at 2.71 and 2 at 2.80 Å) and 5 La (2 at 3.16, 1 at 3.35 and 2 at 3.51 Å)"}, "lowest_mixture_of_other_formulas": [{"formula": "LaAuAl3", "space_group": "I4mm", "share_of_atoms": 0.625, "formation_energy_eV_per_atom": -0.721, "structure_is_from": "the Materials Project"}, {"formula": "LaAuAl", "space_group": "Imm2", "share_of_atoms": 0.375, "formation_energy_eV_per_atom": -0.818, "structure_is_from": "OQMD"}], "energy_above_that_mixture_meV_per_atom": 87}, "notes_on_the_results": {"notes": ["Started from a learned potential's guess instead, DFT relaxes the crystal into another form, which isn't clearly lower.", "No lower state came from starting with parallel spins.", "Its electrons could fill whole bands, but these overlap the next by at least 1.08 eV."]}, "run_times": {"relaxation_and_ground_state": ["The learned potential PET-MAD, first guess at the structure, which DFT may not use (8 atoms): 12 s on 4 vCPUs (AMD EPYC).", "Our DFT code, r²SCAN single point, 10 runs (8 atoms): from 9 s (192 k-points, light settings) to 20 s (540 k-points) on 4 vCPUs (AMD EPYC), summing to 2.2 min.", "Our DFT code, r²SCAN relaxation, 3 runs (8 atoms): from 8 s (540 k-points, 4 steps) to 9 s (240 k-points, 5 steps) on 16 vCPUs (AMD EPYC), summing to 26 s.", "Our DFT code, r²SCAN relaxation (8 atoms, 96 k-points, 4 steps): 10 s on 4 vCPUs (AMD EPYC).", "Our DFT code, r²SCAN single point with band energies (8 atoms, 300 k-points, bands at 244 k-points): 5 s on 16 vCPUs (AMD EPYC).", "Our DFT code, r²SCAN single point with density of states (8 atoms, 144 k-points, 1,152-point k-mesh for the density of states): 7 s on 16 vCPUs (AMD EPYC).", "Our DFT code, r²SCAN+SOC single point with density of states (8 atoms, 144 k-points, 1,152-point k-mesh for the density of states): 55 s on 16 vCPUs (Intel Xeon).", "Together these used 35 vCPU-minutes."]}}